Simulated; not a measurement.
{"formula": "La4Ga", "space_group": "P-42_1c", "property": "electric field gradients and quadrupole couplings", "method": {"name": "r²SCAN", "program": "dft", "known_error": "These runs use the DFT code's usual PAW data, as the ground state did."}, "notes": ["The gradients are for atoms at rest. Vzz is the tensor's principal value of largest size. A coupling is the size of eQVzz/h, for the isotope's tabulated quadrupole moment Q (Stone, IAEA, INDC(NDS)-0833, 2021).", "The gradients are those of the magnetic state, whose order, uneven filling of the orbitals or slight distortion can give a site a gradient or an asymmetry that the structure's symmetry forbids. Where it makes a site's atoms differ, the largest is given. An NQR line leaves out the hyperfine field of that order, which would split it."], "caution": "Some of these results are doubtful; see the notes after them.", "structure": {"cell": {"a": 6.728, "c": 7.424}, "sites": [["La", "8e", 0.1276, 0.2689, 0.3468], ["Ga", "2a", 0, 0, 0]], "relaxed_in": "r²SCAN", "starting_structure": "a calculated one from the Alexandria database"}, "values": {"sites": {"La": {"Vzz_1e21_V_per_m2": -17.3, "asymmetry": 0.29, "isotope": "139La", "quadrupole_coupling_size_MHz": 86.0, "highest_NQR_line_MHz": 18.3}, "Ga": {"Vzz_1e21_V_per_m2": -5.1, "asymmetry": 0.0, "Vzz_axis": "along c", "isotope": "69Ga", "quadrupole_coupling_size_MHz": 21.1, "highest_NQR_line_MHz": 10.6}}}, "ground_state": {"method": "r²SCAN", "program": "dft", "energy_above_hull_meV_per_atom": null, "magnetic_order": "antiferromagnetic"}, "notes_on_the_results": {"notes": ["By Löwdin's projections in the DFT code, Ga's p orbital along the axis of Vzz holds 0.84 electrons, and the two across it 0.76 each on average. These counts move charge from anions to cations, so they compare only between sites with like neighbours, and to about 0.03 electron. In our tests an imbalance of under 0.2 electron followed the gradient poorly.", "At La, a coarser mesh of k-points may change the gradient by up to a quarter, or by 0.04 × 10²¹ V/m² where it is small.", "The remaining notes are on the crystal's structure and ground state.", "Only some starts reach its moments, and DFT often gives such a metal moments that the real one lacks, so this one's may not be real.", "We don't give the energy above the hull, which is in doubt."]}, "run_times": {"this_property": ["r²SCAN single point with electric field gradients (10 atoms, 1,152 k-points, spin-polarised): 5.1 min on 16 vCPUs (Intel Xeon).", "r²SCAN single point with electric field gradients on a coarser k-mesh as a check (10 atoms, 588 k-points, spin-polarised): 18 min on 4 vCPUs (Intel Xeon).", "r²SCAN single point, 2 runs (10 atoms, 256 k-points, spin-polarised): 98 s to 3.0 min each on 16 vCPUs.", "Together these used 3.8 vCPU-hours."]}}